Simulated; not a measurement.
{"formula": "RbInBr2", "space_group": "Pmmn", "property": "band gap", "method": {"name": "HSE06, without phonons or spin–orbit coupling, but for the values that name the coupling", "program": "dft", "known_error": "In our tests on 31 oxides and halides of Zn, Cd, Ga, In, Ge, Sn or Sb, HSE06's gap was nearly always narrower than the measured one, by 0.55 eV on average."}, "notes": ["Coordinates of k are in the reciprocal axes of the conventional cell."], "values": {"band_gap_eV": 3.26, "gap_type": "indirect", "valence_top_at": "zone-boundary point k = (0.5, 0.5, 0.5)", "conduction_bottom_at": "zone-boundary point k = (0, 0.5, 0.5)", "least_direct_gap_eV": 3.34, "least_direct_gap_at": "zone-boundary point k = (0, 0.5, 0.5)", "band_gap_with_spin_orbit_eV": 3.23}, "structure": {"origin_choice": 2, "cell": {"a": 4.744, "b": 6.702, "c": 9.49}, "sites": [["Rb", "2a", 0.25, 0.25, 0.1316], ["In", "2a", 0.25, 0.25, 0.6256], ["Br", "2b", 0.25, 0.75, 0.1277], ["Br", "2b", 0.25, 0.75, 0.613]], "relaxed_in": "r²SCAN+rVV10", "starting_structure": "a calculated one from the Alexandria database"}, "ground_state": {"method": "r²SCAN+rVV10", "program": "dft", "energy_above_hull_meV_per_atom": 57, "band_gap_eV": 2.77, "magnetic_order": "none"}, "notes_on_the_results": {"notes": ["The gap with spin–orbit coupling is HSE06's, less the 0.03 eV that the coupling takes from the gap in r²SCAN on this structure.", "The remaining notes are on the crystal's structure and ground state.", "Another structure of this formula, one from OQMD in space group P4/mmm, lies 6 meV per atom below the crystal."]}, "run_times": {"this_property": ["HSE06 single point with band energies (8 atoms, 32 k-points, bands at 3 k-points): 12 s on 16 vCPUs (Intel Xeon).", "r²SCAN single point, 2 runs (8 atoms): 8 s (36 k-points) and 12 s (120 k-points) on 4 vCPUs (Intel Xeon).", "r²SCAN single point with band energies, 3 runs (8 atoms, 36 k-points): from 8 s (bands at 10 k-points) to 15 s (bands at 43 k-points) on 4 vCPUs (Intel Xeon), summing to 38 s.", "r²SCAN+SOC single point with band energies (8 atoms, 36 k-points, with a search for the band edges over many further k-points): 10 s on 16 vCPUs (Intel Xeon).", "Together these used 9.7 vCPU-minutes.", "Of these, the runs added for a study of the band edges with spin–orbit coupling (methods run: r²SCAN, r²SCAN+SOC) used 6.5 vCPU-minutes.", "A calculation may also rest on runs that weren't added for it."]}}